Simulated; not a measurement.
{"formula": "Si2CN4", "space_group": "Aea2", "property": "a dopant's or impurity's charge states, levels and formation energy", "of": {"defect": "P on N's site", "site": ["N", "8b", 0.0282, 0.0856, 0.0553]}, "series": ["Guests on N's site in Si2CN4 (Aea2)", "P on N's site in different crystals"], "results": {"r²SCAN": {"method": {"name": "r²SCAN supercell at one k-point, searched from several starting structures in PBEsol, corrected for its size, and set against HSE06's band edges, with the energies of the states that are stable or nearly so from a larger supercell of 168 atoms", "program": "VASP 6.6.1 for the supercells and the alignment of the band edges, and our DFT code for the host's permittivities, gap in HSE06 and competing phases, with our own scripts for the search, the relaxations and the size correction", "known_error": "As it's run here, against 16 measured levels of s and p elements on a site (12 in Si or Ge), this method was 0.09 eV off on average, or 7% of the gap (34% at worst), where guessing mid-gap is 31% off. That passed our mark. It gave no value for 2 more. The tests of the method as it's run here weren't blind: the calculation, and our rules for which values count, were refined after results on those cases had been seen, though nothing was fitted to them. Formation energies were checked only for 8 interstitial 3d metals in Si, and were 0.43 eV (16%) from measured ones on average, and mostly too low.", "formation_energies": "They are VASP's, all lowered by 0.06 eV, which is our DFT code's difference from it on single points at a charge of 0, each with its own elements. That is because VASP's PAW files here are lighter."}, "values": {"host_band_gap_in_HSE06_eV": 5.77, "stable_charges": [2, 1, 0], "further_charges_may_be_stable": true, "transition_levels": [{"charges": "+2/+1", "above_valence_band_eV": 0.87, "below_conduction_band_eV": 4.91}, {"charges": "+1/0", "above_valence_band_eV": 1.2, "below_conduction_band_eV": 4.58}], "formation_energy_with_fermi_level_at_valence_band_top_eV": {"+2": 1.66, "+1": 2.53, "0": 3.72}, "formation_energy_with_fermi_level_in_mid_gap_eV": 3.72, "growth_for_these_energies": {"chemical_potentials_from_elements_at_0_K_eV": {"P": -1.09, "N": 0.0}, "in_equilibrium_with": ["the phases into which the crystal would decompose, in its place", "solid P₃N₅ from the Materials Project"]}, "unpaired_electrons": {"+2": 0, "+1": 1, "0": 0}}, "bader_charges": {"method": "Bader's partition of r²SCAN's density in our DFT code, on VASP's structures and spins, in units of e. They are usually much smaller than formal charges.", "by_the_cell's_charge": {"+2": {"guest": 0.98, "atom_that_it_replaces": -1.81, "nearest_neighbours": [{"element": "Si", "count": 1, "mean_charge": 3.06, "in_the_perfect_crystal": 3.25}, {"element": "C", "count": 1, "mean_charge": 0.46, "in_the_perfect_crystal": 1.94}, {"element": "N", "count": 1, "mean_charge": -1.72, "in_the_perfect_crystal": -1.81}]}, "+1": {"guest": 0.44, "atom_that_it_replaces": -1.81, "nearest_neighbours": [{"element": "Si", "count": 1, "mean_charge": 3.04, "in_the_perfect_crystal": 3.25}, {"element": "C", "count": 1, "mean_charge": 0.32, "in_the_perfect_crystal": 1.94}]}, "0": {"guest": 0.04, "atom_that_it_replaces": -1.81, "nearest_neighbours": [{"element": "Si", "count": 1, "mean_charge": 3.03, "in_the_perfect_crystal": 3.25}, {"element": "C", "count": 1, "mean_charge": 0.22, "in_the_perfect_crystal": 1.94}]}, "−2": {"guest": -0.4, "atom_that_it_replaces": -1.81, "nearest_neighbours": [{"element": "Si", "count": 1, "mean_charge": 2.93, "in_the_perfect_crystal": 3.25}, {"element": "C", "count": 1, "mean_charge": 0.1, "in_the_perfect_crystal": 1.94}]}}}, "second_code": {"method": "Our DFT code repeated the stable states in r²SCAN as single points on VASP's structures and spins, with its own PAW files and its own energies of the elements. It then searched each for a lower electronic state, with the spin free and the atoms held. The structures, the band edges, any change in a larger supercell and any hydrogen-like estimate are taken from the first calculation, so those aren't checked.", "levels_above_valence_band": {"(+2/+1)": {"VASP_eV": 0.87, "dft_eV": 0.91, "difference_as_percent_of_the_gap": 0.7}, "(+1/0)": {"VASP_eV": 1.2, "dft_eV": 1.2, "difference_as_percent_of_the_gap": 0.1}}, "formation_energy_from_the_elements_in_mid_gap": {"VASP_eV": 2.69, "dft_eV": 2.63, "difference_as_percent": -2.2}, "search_by_charge": {"+2": "It found no state more than 0.05 eV lower.", "+1": "It found no state more than 0.05 eV lower.", "0": "It found no state more than 0.05 eV lower.", "−2": "It found no state more than 0.05 eV lower."}}, "g0w0": {"method": "Our DFT code ran G₀W₀ from r²SCAN, without spin–orbit coupling, on the host's own cell, with a k-mesh of 3×3×3, and on the defect's closed shells, with the supercell's 84 sites and one k-point. A closed shell's quasiparticle gives the level with the atoms held, and our own code corrects that for the cell's size, taking its charge as a point. VASP's energy of the relaxation that follows is added where an electron leaves, and subtracted where one arrives. A level that takes several electrons at once is the mean of its steps. These levels weren't converged in the cell's size or checked against measurements, and a d or f level can depend strongly on the functional from which G₀W₀ starts.", "host's_gap_eV": 7.07, "levels": {"(+2/+1)": {"r²SCAN's_level_as_percent_of_HSE06's_gap": 15, "G₀W₀'s_level_above_its_valence_band_eV": 1.5, "as_percent_of_its_gap": 21, "steps": [{"from_charge": 2, "to_charge": 1, "G₀W₀'s_level_with_the_atoms_held_eV": 3.3, "r²SCAN's_relaxation_energy_eV": 1.73, "change_in_a_larger_supercell_eV": -0.07}]}, "(+1/0)": {"r²SCAN's_level_as_percent_of_HSE06's_gap": 21, "G₀W₀'s_level_above_its_valence_band_eV": 1.71, "as_percent_of_its_gap": 24, "steps": [{"from_charge": 0, "to_charge": 1, "G₀W₀'s_level_with_the_atoms_held_eV": 1.08, "r²SCAN's_relaxation_energy_eV": 0.61, "change_in_a_larger_supercell_eV": 0.01}]}}}}, "HSE06": {"method": {"name": "HSE06 supercell at one k-point, with the atoms relaxed from where r²SCAN left them after a search in PBEsol, and corrected for its size, with r²SCAN's changes of energy in a larger supercell of 168 atoms", "program": "Our DFT code, after the semilocal runs in VASP 6.6.1, with our own scripts for the search, the relaxations and the size correction", "known_error": "As it's run here, against 18 measured levels of s and p elements on a site (13 in Si or Ge), this method was 0.08 eV off on average, or 9% of the gap (36% at worst), and mostly too high, where guessing mid-gap is 32% off. That passed our mark. The tests of the method as it's run here weren't blind: the calculation, and our rules for which values count, were refined after results on those cases had been seen, though nothing was fitted to them."}, "values": {"host_band_gap_eV": 5.78, "stable_charges": null, "transition_levels": [{"charges": "+2/+1", "above_valence_band_eV": 1.02, "below_conduction_band_eV": 4.76}, {"charges": "+1/0", "above_valence_band_eV": 1.18, "below_conduction_band_eV": 4.61}, {"charges": "0/-2", "above_valence_band_eV": null, "below_conduction_band_eV": null}]}}, "DD-RSH-CAM": {"method": {"name": "DD-RSH-CAM supercell at one k-point, with the atoms relaxed from where r²SCAN left them after a search in PBEsol, and corrected for its size, with r²SCAN's changes of energy in a larger supercell of 168 atoms", "program": "Our DFT code, after the semilocal runs in VASP 6.6.1, with our own scripts for the search, the relaxations and the size correction", "known_error": "As it's run here, against 16 measured levels of s and p elements on a site (13 in Si or Ge), this method was 0.10 eV off on average, or 10% of the gap (42% at worst), and mostly too high, where guessing mid-gap is 31% off. That passed our mark. It gave no value for 2 more. The tests of the method as it's run here weren't blind: the calculation, and our rules for which values count, were refined after results on those cases had been seen, though nothing was fitted to them."}, "values": {"host_band_gap_eV": 7.46, "stable_charges": null, "transition_levels": [{"charges": "+2/+1", "above_valence_band_eV": 1.9, "below_conduction_band_eV": 5.56}, {"charges": "+1/0", "above_valence_band_eV": 2.15, "below_conduction_band_eV": 5.31}, {"charges": "0/-2", "above_valence_band_eV": null, "below_conduction_band_eV": null}, {"charges": "-2/-3", "above_valence_band_eV": null, "below_conduction_band_eV": null}]}}}, "agreement": "This defect has no settled list of stable charges in HSE06 or DD-RSH-CAM, so the functionals aren't compared on those, or on whether it has donor or acceptor levels. Of the levels that can be compared, (+2/+1) differs most: r²SCAN, HSE06 and DD-RSH-CAM put it 15%, 18% and 25% of the way up their gaps, and differ by 10% of the gap. Levels that aren't settled in HSE06 and DD-RSH-CAM are left out of this comparison, and may differ more. These results aren't independent: the hybrids start from r²SCAN's structures and spins, or from each other's, and try no other charge, and r²SCAN takes HSE06's band edges.", "formation_energy_from_the_elements_in_mid_gap": {"about": "The guest comes from its element at 0 K, and any atom that it replaces returns to its own, so no compound limits their chemical potentials. The Fermi level is in the middle of HSE06's gap, and each method has its own lowest charge there. The elements have r²SCAN's structures and magnetic orders in each method, but for weak moments and moves worth under 0.05 eV, and any change that r²SCAN found in a larger supercell is added in each. Unless it's noted otherwise, the r²SCAN and rev-vdW-DF2 values are VASP's, shifted by our DFT code's difference from it on single points in r²SCAN. The HSE06 value comes from the same code and supercells as its levels, with no dispersion forces. The rev-vdW-DF2 value comes from single points in VASP on r²SCAN's structures and spins, at each charge within 0.5 eV of the lowest in r²SCAN. HSE06's and rev-vdW-DF2's formation energies haven't been checked against measurements.", "r²SCAN": {"program": "VASP, shifted towards our DFT code", "charge": 0, "energy_eV": 2.63}, "HSE06": {"program": "our DFT code", "charge": 0, "energy_eV": 2.71, "by_charge_with_fermi_level_at_valence_band_top_eV": {"+2": 0.51, "+1": 1.53, "0": 2.71}}, "rev-vdW-DF2": {"program": "VASP, shifted towards our DFT code", "charge": 0, "energy_eV": 2.51}, "agreement": {"on_the_sign": "they agree", "spread_eV": 0.2, "spread_as_percent_of_the_mean_size": 8}}, "explaining_quantities": {"about": "These are for the first supercell, and the charges that came out stable, except those whose energy is only an estimate. Each functional relaxes from the last one's structure, and stops once it's predicted to gain under 8 meV more (16 in r²SCAN, after its first step), so distances may be a few hundredths of an Å off its own minimum, or still the last one's. One k-point can split bonds that should be equal, by as much as 6% for a soft centre in a narrow gap, and so a splitting of that size doesn't show a real distortion. A guest's move off its site may be false too. Orbitals are Kohn–Sham ones at the supercell's one k-point, which misses the band edges, and count from that functional's own valence-band top with no correction for the cell's charge, so they aren't transition levels. The nearest atoms needn't all be bonded.", "host_band_edges_on_r²SCAN's_structure_with_the_mean_potentials_aligned": {"r²SCAN": {"valence_band_top_eV": 0.0, "conduction_band_bottom_eV": 4.94}, "HSE06": {"valence_band_top_eV": -0.61, "conduction_band_bottom_eV": 5.17}}, "host_static_permittivity_in_r²SCAN_principal_values": [5.0, 5.1, 8.9], "r²SCAN": {"moments_and_shares": "within VASP's atomic spheres", "nearest_atoms_of_the_replaced_atom_Å": {"C": [1.21]}, "by_charge": {"+2": {"nearest_atoms_Å": {"C": [1.73], "N": [1.81]}, "guest_off_its_site_Å": 1.43, "largest_move_of_a_host_atom_Å": 0.73, "the_cell's_moment_μB": 0, "highest_filled_orbital": {"eV": -0.07, "percent_on_the_guest": 1}, "lowest_empty_orbital": {"eV": 2.18, "percent_on_the_guest": 16}}, "+1": {"nearest_atoms_Å": {"C": [1.67]}, "guest_off_its_site_Å": 1.05, "largest_move_of_a_host_atom_Å": 0.35, "the_cell's_moment_μB": 1, "moment_on_the_guest_μB": 0.3, "highest_filled_orbital": {"eV": -0.01, "percent_on_the_guest": 13}, "lowest_empty_orbital": {"eV": 1.15, "percent_on_the_guest": 44}}, "0": {"nearest_atoms_Å": {"C": [1.64]}, "guest_off_its_site_Å": 0.93, "largest_move_of_a_host_atom_Å": 0.43, "the_cell's_moment_μB": 0, "highest_filled_orbital": {"eV": 0.87, "percent_on_the_guest": 53}, "lowest_empty_orbital": {"eV": 3.86, "percent_on_the_guest": 8}}, "-2": {"is_settled": false, "nearest_atoms_Å": {"C": [1.78], "Si": [2.16]}, "guest_off_its_site_Å": 0.54, "largest_move_of_a_host_atom_Å": 1.28, "the_cell's_moment_μB": 0, "highest_filled_orbital": {"eV": 1.99, "percent_on_the_guest": 53}, "lowest_empty_orbital": {"eV": 4.27, "percent_on_the_guest": 6}}}}, "HSE06": {"moments_and_shares": "Hirshfeld's and Voronoi's, in our DFT code", "nearest_atoms_of_the_replaced_atom_Å": {"C": [1.2]}, "by_charge": {"+2": {"is_settled": false, "nearest_atoms_Å": {"C": [1.76], "N": [1.81]}, "guest_off_its_site_Å": 1.44, "largest_move_of_a_host_atom_Å": 0.73, "the_cell's_moment_μB": 0, "highest_filled_orbital": {"eV": -0.06, "percent_on_the_guest": 2}, "lowest_empty_orbital": {"eV": 3.28, "percent_on_the_guest": 21}}, "+1": {"is_settled": false, "nearest_atoms_Å": {"C": [1.68]}, "guest_off_its_site_Å": 1.06, "largest_move_of_a_host_atom_Å": 0.32, "the_cell's_moment_μB": 1, "moment_on_the_guest_μB": 0.54, "highest_filled_orbital": {"eV": 0.08, "percent_on_the_guest": 27}, "lowest_empty_orbital": {"eV": 1.98, "percent_on_the_guest": 46}}, "0": {"is_settled": false, "nearest_atoms_Å": {"C": [1.64]}, "guest_off_its_site_Å": 0.94, "largest_move_of_a_host_atom_Å": 0.41, "the_cell's_moment_μB": 0, "highest_filled_orbital": {"eV": 1.08, "percent_on_the_guest": 53}, "lowest_empty_orbital": {"eV": 4.83, "percent_on_the_guest": 14}}, "-2": {"is_settled": false, "nearest_atoms_Å": {"C": [1.78], "Si": [2.15]}, "guest_off_its_site_Å": 0.51, "largest_move_of_a_host_atom_Å": 1.27, "the_cell's_moment_μB": 0, "highest_filled_orbital": {"eV": 2.26, "percent_on_the_guest": 55}, "lowest_empty_orbital": {"eV": 5.2, "percent_on_the_guest": 8}}}}, "DD-RSH-CAM": {"moments_and_shares": "Hirshfeld's and Voronoi's, in our DFT code", "nearest_atoms_of_the_replaced_atom_Å": {"C": [1.19]}, "by_charge": {"+2": {"is_settled": false, "nearest_atoms_Å": {"C": [1.77], "N": [1.8]}, "guest_off_its_site_Å": 1.38, "largest_move_of_a_host_atom_Å": 0.72, "the_cell's_moment_μB": 0, "highest_filled_orbital": {"eV": -0.03, "percent_on_the_guest": 10}, "lowest_empty_orbital": {"eV": 5.03, "percent_on_the_guest": 22}}, "+1": {"is_settled": false, "nearest_atoms_Å": {"C": [1.69]}, "guest_off_its_site_Å": 1.02, "largest_move_of_a_host_atom_Å": 0.31, "the_cell's_moment_μB": 1, "moment_on_the_guest_μB": 0.6, "highest_filled_orbital": {"eV": 0.0, "percent_on_the_guest": 22}, "lowest_empty_orbital": {"eV": 3.5, "percent_on_the_guest": 51}}, "0": {"is_settled": false, "nearest_atoms_Å": {"C": [1.66]}, "guest_off_its_site_Å": 0.96, "largest_move_of_a_host_atom_Å": 0.37, "the_cell's_moment_μB": 0, "highest_filled_orbital": {"eV": 1.42, "percent_on_the_guest": 56}, "lowest_empty_orbital": {"eV": 6.54, "percent_on_the_guest": 14}}, "-2": {"is_settled": false, "nearest_atoms_Å": {"C": [1.78], "Si": [2.15]}, "guest_off_its_site_Å": 0.49, "largest_move_of_a_host_atom_Å": 1.26, "the_cell's_moment_μB": 0, "highest_filled_orbital": {"eV": 2.65, "percent_on_the_guest": 57}, "lowest_empty_orbital": {"eV": 6.88, "percent_on_the_guest": 7}}, "-3": {"is_settled": false, "nearest_atoms_Å": {"C": [1.81], "Si": [2.12]}, "guest_off_its_site_Å": 0.49, "largest_move_of_a_host_atom_Å": 1.29, "the_cell's_moment_μB": 1, "moment_on_the_guest_μB": 0.06, "highest_filled_orbital": {"eV": 4.58, "percent_on_the_guest": 17}, "lowest_empty_orbital": {"eV": 7.2, "percent_on_the_guest": 5}}}}}, "structure": {"host": {"relaxed_in": "r²SCAN", "relaxed_by": "our DFT code", "cell": {"a": 5.467, "b": 13.926, "c": 4.85}, "sites": [["Si", "8b", 0.097, 0.2023, 0], ["C", "4a", 0, 0, 0.0491], ["N", "8b", 0.0282, 0.0856, 0.0553], ["N", "8b", 0.1257, 0.228, 0.6543]], "starting_structure": "a calculated one from the Materials Project"}, "defect_in_r²SCAN": {"supercell_vectors_Å": [[10.935, 0.0, 0.0], [5.467, -6.963, -7.274], [5.467, 6.963, -7.274]], "the_16_nearest_atoms_from_the_guest_by_charge_Å": {"+2": [["C", 0.1, -1.4, 1.02], ["N", 1.66, 0.1, -0.73], ["Si", 0.34, 2.02, 1.1], ["N", 0.51, 2.5, -0.54], ["C", 2.24, -1.02, -0.94], ["N", -0.26, -2.38, 1.55], ["Si", 1.93, 1.9, -1.28], ["N", -3.14, 0.11, -0.94], ["N", -0.17, 0.17, -3.35], ["C", -3.03, -1.09, -1.01], ["N", 1.83, 2.14, 1.9], ["N", -0.95, 2.68, 1.93], ["N", -2.26, 2.7, -0.52], ["N", 2.71, -2.09, -1.08], ["C", -0.3, -1.03, -3.44], ["Si", -0.84, 3.26, -1.33]], "+1": [["C", 0.08, -1.39, -0.92], ["Si", 0.69, 1.82, -1.23], ["N", 2.52, 0.04, 1.27], ["N", -0.01, -2.48, -1.34], ["N", -0.55, 2.8, -0.54], ["N", 0.82, 2.14, 1.88], ["Si", 2.33, 1.73, 1.13], ["N", 2.21, 2.14, -0.53], ["N", -2.8, 0.01, 1.47], ["C", -2.67, -1.19, 1.39], ["Si", -0.44, 3.1, 1.17], ["C", 2.89, -1.11, 1.36], ["N", 0.82, 1.91, -2.93], ["N", 0.24, 0.07, 3.69], ["Si", -3.13, 1.63, 1.14], ["N", -2.52, -2.38, 1.36]], "0": [["C", 0.59, -1.45, -0.47], ["Si", 1.12, 1.72, -0.77], ["N", 0.79, -2.62, -0.64], ["N", -0.05, 2.82, -0.05], ["C", -2.21, -1.19, 1.92], ["N", -2.5, -0.03, 2.02], ["N", 2.67, 1.98, -0.05], ["N", 1.3, 2.07, 2.38], ["N", -2.78, 1.99, -0.03], ["N", 1.31, 1.99, -2.46], ["Si", 0.06, 3.02, 1.66], ["Si", -1.6, 3.02, -0.78], ["Si", -2.68, 1.61, 1.65], ["N", -1.91, -2.36, 1.86], ["Si", 2.81, 1.66, 1.64], ["N", 3.19, 0.05, 1.97]], "-2, not settled": [["C", 1.08, -1.14, -0.85], ["Si", 0.71, 2.02, -0.32], ["N", 0.79, -2.38, -0.67], ["C", 2.28, -0.84, -1.86], ["N", -0.51, 3.04, 0.49], ["N", 2.49, 0.42, -2.15], ["N", 2.22, 2.42, 0.49], ["N", 0.9, 2.64, -1.95], ["C", -2.53, -0.74, 2.4], ["C", -2.5, -0.84, -2.43], ["N", -2.66, 0.46, 2.42], ["Si", -0.22, -3.66, -0.34], ["N", 2.77, 0.41, 2.47], ["N", -2.83, 0.32, -2.46], ["Si", 2.35, 2.03, 2.15], ["N", -2.19, -2.01, -2.36]]}}}, "notes": {"on all the methods": ["Charges from +2 to −4 were calculated, in a supercell of 84 atoms whose images lie 10.9 Å apart. There, at one mean-value k-point, away from Γ, VASP relaxed 140 defect structures with PBEsol, and then, with r²SCAN, the best at each charge that the defect held. A relaxation stops, often at its first step in the second functional, once it is predicted to gain under 4 meV more in the first or 8 meV in the second (16 after its first step), and that gain is counted. One that runs out of steps may have up to 50 meV left. The size correction (after Kumagai and Oba) uses a static permittivity of 5.0 to 8.9 by axis. Of the structures in PBEsol, 56 began from random distortions on the reported site, at charges of +2, +1, 0, −1, −2 and −3. Where PBEsol left other forms near the best there, the lowest few were relaxed in r²SCAN too. Last, 14 in PBEsol began from the best structure of a nearby charge. That stage found no clearly lower state that is counted. Each of two sites of N had its own search through the charges. The numbers here are for the site N1, on which the defect costs least in r²SCAN, to within 0.1 eV, in mid-gap.", "At a charge of −4 at least one starting structure didn't settle, or moved atoms too far out for this cell, and is left out.", "The levels on the other site are only for information, and are from r²SCAN's energies in the first supercell, counted from HSE06's valence-band top. On N2 it costs 0.59 eV more in mid-gap, and has (+1/0) at 0.83 eV; (0/−2) at 4.96 eV.", "An electron that might trap itself beside it wasn't sought.", "Only the nearest neighbours are listed, so longer bonds may be left out.", "An element's sites are numbered in the order in which the structure lists them.", "Every value leaves out spin–orbit coupling, which in r²SCAN hardly changes the host's gap.", "The host was relaxed with its symmetry kept. On a coarser k-mesh that both codes took, VASP's gap with the supercell's PAW files differs from our DFT code's in HSE06 by +0.001 eV (+0.0%), and in DD-RSH-CAM by +0.026 eV (+0.4%).", "DD-RSH-CAM's share of exact exchange comes from the electronic permittivity in r²SCAN, and wasn't made self-consistent. Fitted to the screening in the random-phase approximation on r²SCAN's bands, its inverse range is 1.31 Å⁻¹.", "The search can still miss a lower structure. In 91 settled defects of a random sample, twelve further random starting structures at each charge that they held lowered the least energy at some Fermi level by over 0.1 eV in 11, in r²SCAN's first supercell. The median of those falls was 0.4 eV (17% of the gap), and the largest 1.9 eV. Counting unstable charges too, 27 of 424 states fell by over 0.1 eV. This record's values include no such further random structures.", "To scale any error here, 0.1 eV is 1.7% of this crystal's gap in HSE06. The tests and other runs of ours that the methods' notes cite mostly used earlier builds of the programs."], "on r²SCAN": ["Aligned by the mean electrostatic potential, HSE06's valence-band top lies 0.61 eV below r²SCAN's, and its conduction-band bottom 0.23 eV above r²SCAN's, whose gap is 4.94 eV with the supercell's settings. Unless it is said below, a deep level stays put while those edges move, so its depth changes by that edge's shift.", "With r²SCAN, VASP also relaxed the states that are stable or nearly so in a larger supercell, of 168 atoms whose images lie 13.9 Å apart, and corrected them likewise. That changed their energies by +0.04 eV at +2, −0.03 eV at +1, −0.01 eV at 0, +0.01 eV at −1, +0.03 eV at −2 and +0.16 eV at −3. The results include those changes, while the structures and the relaxation that follows a capture are the first cell's. Any other charge takes the change of the nearest one that was repeated. Counting from the valence-band top, the first cell alone gave (+2/+1) at 0.94 eV; (+1/0) at 1.18 eV; (0/−2) at 4.25 eV. Not all of that is settled.", "At a charge of 0, it has 1 C at 1.64 Å and 1 Si at 2.19 Å, where N had 1 C at 1.20 Å and 1 Si at 1.69 Å, and lies 0.9 Å off the site. At a charge of +1, with one unpaired electron and 69% of the atoms' spin on one P and one N, it has 1 C at 1.67 Å and 1 Si at 2.31 Å, where N had 1 C at 1.20 Å and 1 Si at 1.69 Å, and lies 1.1 Å off the site. At a charge of +2, it has 1 C at 1.73 Å, 1 N at 1.81 Å and 1 Si at 2.33 Å, where N had 1 C at 1.20 Å and 1 Si at 1.69 Å, and lies 1.4 Å off the site, and one N atom has moved 0.7 Å towards the defect's site. At a charge of −2, it has 1 C at 1.78 Å and 1 Si at 2.16 Å, where N had 1 C at 1.20 Å and 1 Si at 1.69 Å, and lies 0.5 Å off the site, and one C atom has moved 1.3 Å off its site.", "By these energies the crystal can't form from N₂ at 1000 K and 1 bar (−1.03 eV for N), so, of the growths that its competing phases allow, the one that needs the least of that gas is taken, whether or not it is the best. These energies put the crystal 82 meV per atom above its competing phases of other formulas, so it is taken as level with them, which narrows the chemical potentials' range or fixes them.", "The following capture's numbers are only for information, and aren't settled, since the energy of one of its two charges isn't. At a charge of −2 the defect can capture a hole from the valence-band top, which frees 4.10 eV. The atoms then move, by 7.2 amu^½ Å in mass-weighted distance, and give 1.28 eV to phonons, so the emission peaks at 2.82 eV. Of that relaxation, 0.18 eV is the correction for the cell's size, mostly for the ions' polarisation beyond it. The motion and its forces are only those within the cell. Any error in HSE06's gap passes into these energies. So this capture's relaxation probably includes a step from one well to another, which one pair of parabolas doesn't describe, and no phonon energy, Huang–Rhys factor, barrier or width is given. This capture is at the level (−1/−2), 4.10 eV above the valence-band top and 1.67 eV below the conduction-band bottom. That isn't among the levels above, since the state at a charge of −1 misses being stable by 0.18 eV where it comes nearest. In that state, with one unpaired electron and 57% of the atoms' spin on one C, it has 1 C at 1.71 Å and 1 Si at 2.16 Å, where N had 1 C at 1.20 Å and 1 Si at 1.69 Å, and lies 0.8 Å off the site.", "At a charge of −2, but for the move of the conduction-band bottom to HSE06's, electrons are bound hardly more deeply than in the perfect crystal, if at all, and may lie on the host. So that charge isn't counted. Whether a charge more negative than 0 is stable isn't known, since that turns on an energy that this method can't give.", "These numbers aren't settled, and are only for information. With the Fermi level at the valence-band top, the formation energy came out at 8.18 eV at a charge of −1, 12.28 eV at −2, 18.30 eV at −3 and 24.66 eV at −4. Counted from the valence-band top, the runs put the level (0/−2) at 4.28 eV.", "No growth is in equilibrium with so unstable a crystal. ", "The supercell's shape and volume were held, and the strain around this P reaches its images, so the formation energies may be too high or too low.", "HSE06 often makes so wide a gap too narrow, by a few tenths of an eV or, in the widest, by over 2 eV, so levels may lie further from one edge or both than is given, and one just inside the true gap may be missed. The edges' error also passes into the formation energies of charged states, and of those with a shallow or localised carrier.", "The chemical potentials rest on energies at 0 K in r²SCAN, by our DFT code, of the elements, the host and any competing phases, each relaxed within its symmetry and searched for lower magnetic states in small cells. Those phases were picked from lists of known and predicted crystals by earlier calculations and learned potentials' estimates, so one may have been missed. Unmeasured cells that seem to be only the host with a little of the guest weren't counted.", "The formation energy depends only on the difference between the two chemical potentials, and other pairs may give the same."], "on HSE06": ["Our DFT code then relaxed the perfect cell and seven of the defect's structures in HSE06, on the same lattice. The perfect cell's atoms moved by up to 0.01 Å, which gained 0.07 eV, and the defect's structures were given the same moves beforehand. The valence-band top and the gap of 5.78 eV are HSE06's by our DFT code for the crystal's own cell, whose atoms were relaxed likewise, but on a k-mesh and with its symmetry kept. That widened the gap by 0.01 eV.", "The study in r²SCAN has these doubts. At a charge of −2, but for the move of the conduction-band bottom to HSE06's, electrons are bound hardly more deeply than in the perfect crystal, if at all, and may lie on the host. So that charge isn't counted. Whether a charge more negative than 0 is stable isn't known, since that turns on an energy that this method can't give. The hybrid started only from its structures, so a level beside a charge of −2 isn't settled here either.", "At each structure's end our DFT code searched for a lower electronic state, with the net spin free. The atoms were held in that search, so it can miss a state that is lower only once they have moved. For the states that count it found none more than 0.03 eV lower.", "With r²SCAN, VASP also relaxed the states that are stable or nearly so in a larger supercell, of 168 atoms whose images lie 13.9 Å apart, and corrected them likewise. That changed their energies by +0.04 eV at +2, −0.03 eV at +1, −0.01 eV at 0, +0.01 eV at −1, +0.03 eV at −2 and +0.16 eV at −3. HSE06 wasn't run in that cell, and its energies at those charges are given the same changes. Any other charge takes the change of the nearest one that was repeated.", "As the Fermi level rises through the gap, the defect's charge seems to go from +2 to +1, then 0, then −2. (+2/+1) lies 1.02 eV above the valence-band top and 4.76 eV below the conduction-band bottom. (+1/0) lies 1.18 eV above the valence-band top and 4.61 eV below the conduction-band bottom. (0/−2) isn't settled, and came out 4.25 eV above the valence-band top and 1.53 eV below the conduction-band bottom. It takes more than one electron at once (negative U), and there the charge −1 lies 0.23 eV higher.", "Counting from the valence-band top, the study from r²SCAN's energies, in HSE06's gap of 5.77 eV on r²SCAN's structure, has (+2/+1) at 0.87 eV; (+1/0) at 1.20 eV; (0/−2) at 4.28 eV. Not all of that study's levels are settled.", "At a charge of 0, it has 1 C at 1.64 Å and 1 Si at 2.18 Å, where N had 1 C at 1.20 Å and 1 Si at 1.69 Å, and lies 0.9 Å off the site. At a charge of +1, with one unpaired electron and 54% of the atoms' spin on one P, it has 1 C at 1.68 Å and 1 Si at 2.30 Å, where N had 1 C at 1.20 Å and 1 Si at 1.69 Å, and lies 1.1 Å off the site. At a charge of +2, it has 1 C at 1.76 Å, 1 N at 1.81 Å and 1 Si at 2.31 Å, where N had 1 C at 1.20 Å and 1 Si at 1.69 Å, and lies 1.4 Å off the site, and one N atom has moved 0.7 Å towards the defect's site. At a charge of −2, it has 1 C at 1.78 Å and 1 Si at 2.15 Å, where N had 1 C at 1.20 Å and 1 Si at 1.69 Å, and lies 0.5 Å off the site, and one C atom has moved 1.3 Å off its site.", "The defect's own relaxation in HSE06 gained 0.04 eV at +2, 0.04 eV at +1, 0.02 eV at 0, 0.02 eV at −1, 0.03 eV at −2, 0.03 eV at −3 and 0.03 eV at −4.", "The following capture's numbers are only for information, and aren't settled, since one of its two states isn't counted as stable. At a charge of −2 the defect can capture a hole from the valence-band top, which frees 4.02 eV. The atoms then move, by 7.1 amu^½ Å in mass-weighted distance, and give 1.23 eV to phonons, so the emission peaks at 2.79 eV. Of that relaxation, 0.18 eV is the correction for the cell's size, mostly for the ions' polarisation beyond it. The motion and its forces are only those within the cell. Any error in HSE06's gap passes into these energies. So this capture's relaxation probably includes a step from one well to another, which one pair of parabolas doesn't describe, and no phonon energy, Huang–Rhys factor, barrier or width is given. This capture is at the level (−1/−2), 4.02 eV above the valence-band top and 1.76 eV below the conduction-band bottom. That isn't among the levels above, since the state at a charge of −1 misses being stable by 0.23 eV where it comes nearest. In that state, with one unpaired electron and 46% of the atoms' spin on one C, it has 1 C at 1.71 Å and 1 Si at 2.14 Å, where N had 1 C at 1.20 Å and 1 Si at 1.69 Å, and lies 0.8 Å off the site.", "The charge +1 is stable by only 0.08 eV, which is within this method's error, so it may not be stable at all. HSE06 often makes so wide a gap too narrow, by a few tenths of an eV or, in the widest, by over 2 eV, so levels may lie further from one edge or both than is given, and one just inside the true gap may be missed."], "on DD-RSH-CAM": ["Our DFT code then relaxed the perfect cell and seven of the defect's structures in DD-RSH-CAM, on the same lattice. The perfect cell's atoms moved by up to 0.05 Å, which gained 0.36 eV, and the defect's structures were given the same moves beforehand. The valence-band top and the gap of 7.46 eV are DD-RSH-CAM's by our DFT code for the crystal's own cell, whose atoms were relaxed likewise, but on a k-mesh and with its symmetry kept. That widened the gap by 0.04 eV. DD-RSH-CAM's share of exact exchange falls from 100% at short range to 30% at long range, which is the inverse of the crystal's electronic permittivity, and is half way between at 0.4 Å.", "The study in r²SCAN has these doubts. At a charge of −2, but for the move of the conduction-band bottom to HSE06's, electrons are bound hardly more deeply than in the perfect crystal, if at all, and may lie on the host. So that charge isn't counted. Whether a charge more negative than 0 is stable isn't known, since that turns on an energy that this method can't give. The hybrid started only from its structures, so a level beside a charge of −2 isn't settled here either.", "At each structure's end our DFT code searched for a lower electronic state, with the net spin free. The atoms were held in that search, so it can miss a state that is lower only once they have moved. For the states that count it found none more than 0.03 eV lower.", "With r²SCAN, VASP also relaxed the states that are stable or nearly so in a larger supercell, of 168 atoms whose images lie 13.9 Å apart, and corrected them likewise. That changed their energies by +0.04 eV at +2, −0.03 eV at +1, −0.01 eV at 0, +0.01 eV at −1, +0.03 eV at −2 and +0.16 eV at −3. DD-RSH-CAM wasn't run in that cell, and its energies at those charges are given the same changes. Any other charge takes the change of the nearest one that was repeated.", "As the Fermi level rises through the gap, the defect's charge seems to go from +2 to +1, then 0, then −2, then −3. (+2/+1) lies 1.90 eV above the valence-band top and 5.56 eV below the conduction-band bottom. (+1/0) lies 2.15 eV above the valence-band top and 5.31 eV below the conduction-band bottom. (0/−2) isn't settled, and came out 5.34 eV above the valence-band top and 2.12 eV below the conduction-band bottom. It takes more than one electron at once (negative U), and there the charge −1 lies 0.13 eV higher. (−2/−3) isn't settled, and came out 7.10 eV above the valence-band top and 0.36 eV below the conduction-band bottom.", "Counting from the valence-band top, the study from r²SCAN's energies, in HSE06's gap of 5.8 eV, has (+2/+1) at 0.87 eV; (+1/0) at 1.20 eV; (0/−2) at 4.28 eV. That puts (+2/+1) 4.90 eV, (+1/0) 4.58 eV and (0/−2) 1.50 eV below HSE06's conduction-band bottom. Not all of that study's levels are settled.", "At a charge of 0, it has 1 C at 1.66 Å and 1 Si at 2.18 Å, where N had 1 C at 1.19 Å and 1 Si at 1.69 Å, and lies 1.0 Å off the site. At a charge of +1, with one unpaired electron and 60% of the atoms' spin on one P, it has 1 C at 1.69 Å and 1 Si at 2.30 Å, where N had 1 C at 1.19 Å and 1 Si at 1.69 Å, and lies 1.0 Å off the site. At a charge of +2, it has 1 C at 1.77 Å, 1 N at 1.80 Å and 1 Si at 2.31 Å, where N had 1 C at 1.19 Å and 1 Si at 1.69 Å, and lies 1.4 Å off the site, and one N atom has moved 0.7 Å towards the defect's site. At a charge of −2, it has 1 C at 1.78 Å and 1 Si at 2.15 Å, where N had 1 C at 1.19 Å and 1 Si at 1.69 Å, and lies 0.5 Å off the site, and one C atom has moved 1.3 Å off its site. At a charge of −3, with one unpaired electron and 57% of the atoms' spin on two C and one N, it has 1 C at 1.81 Å and 1 Si at 2.12 Å, where N had 1 C at 1.19 Å and 1 Si at 1.69 Å, and lies 0.5 Å off the site, and 2 C atoms have moved 1.0 to 1.3 Å off their sites.", "At a charge of −4 it can rearrange, but the best such structure that was found misses being stable by 0.44 eV where it comes nearest: it has 1 C at 1.73 Å and 1 Si at 2.19 Å, where N had 1 C at 1.19 Å and 1 Si at 1.69 Å, and lies 1.3 Å off the site, and one C atom has moved 1.5 Å off its site.", "The defect's own relaxation in DD-RSH-CAM gained 0.20 eV at +2, 0.19 eV at +1, 0.11 eV at 0, 0.11 eV at −1, 0.18 eV at −2, 0.18 eV at −3 and 0.19 eV at −4.", "The following capture's numbers are only for information, and aren't settled, since one of its two states isn't counted as stable. At a charge of −2 the defect can capture a hole from the valence-band top, which frees 5.21 eV. The atoms then move, by 6.8 amu^½ Å in mass-weighted distance, and give 1.37 eV to phonons, so the emission peaks at 3.84 eV. Of that relaxation, 0.18 eV is the correction for the cell's size, mostly for the ions' polarisation beyond it. The motion and its forces are only those within the cell. Any error in DD-RSH-CAM's gap passes into these energies. So this capture's relaxation probably includes a step from one well to another, which one pair of parabolas doesn't describe, and no phonon energy, Huang–Rhys factor, barrier or width is given. This capture is at the level (−1/−2), 5.21 eV above the valence-band top and 2.25 eV below the conduction-band bottom. That isn't among the levels above, since the state at a charge of −1 misses being stable by 0.13 eV where it comes nearest. In that state, with one unpaired electron and 48% of the atoms' spin on one C, it has 1 C at 1.73 Å and 1 Si at 2.15 Å, where N had 1 C at 1.19 Å and 1 Si at 1.69 Å, and lies 0.9 Å off the site."]}, "run_times": ["HSE06 single point, with a search for lower states, in our DFT code, 2 runs (84 atoms): 262 to 286 s each on 8 vCPUs (AMD EPYC).", "HSE06 relaxation, with a search for lower states, in our DFT code, 8 runs (84 atoms): 236 to 2,175 s each on 8 vCPUs (AMD EPYC, Intel Xeon).", "HSE06 band edges of the host in our DFT code (14 atoms): 15 s on 16 vCPUs (AMD EPYC).", "HSE06 relaxation of the host's own cell in our DFT code (14 atoms): 46 s on 8 vCPUs (Intel Xeon).", "HSE06 band edges of the host in our DFT code (14 atoms): 40 s on 8 vCPUs (AMD EPYC).", "DD-RSH-CAM single point, with a search for lower states, in our DFT code, 2 runs (84 atoms): 283 to 497 s each on 8 vCPUs (AMD EPYC).", "DD-RSH-CAM relaxation, with a search for lower states, in our DFT code, 8 runs (84 atoms): 471 to 2,460 s each on 8 vCPUs (AMD EPYC, Intel Xeon).", "DD-RSH-CAM band edges of the host in our DFT code (14 atoms): 22 s on 16 vCPUs (AMD EPYC).", "DD-RSH-CAM relaxation of the host's own cell in our DFT code (14 atoms): 86 s on 8 vCPUs (AMD EPYC).", "DD-RSH-CAM band edges of the host in our DFT code (14 atoms): 120 s on 8 vCPUs (Intel Xeon).", "HSE06 single point of a reference in our DFT code, 2 runs (2 to 4 atoms): 8 to 54 s each on 8 vCPUs (AMD EPYC, Intel Xeon).", "r²SCAN single point, with a search for lower states, in our DFT code, 5 runs (84 atoms): 35 to 188 s each on 8 vCPUs (AMD EPYC, Intel Xeon).", "r²SCAN single point of a reference in our DFT code, 2 runs (2 to 4 atoms): 3 to 4 s each on 8 vCPUs (AMD EPYC).", "G₀W₀ of the host in our DFT code (14 atoms): 20 s on 16 vCPUs (Intel Xeon).", "G₀W₀ of a doped supercell in our DFT code, 3 runs (84 atoms): 80 to 159 s each on 16 vCPUs (Intel Xeon)."]}